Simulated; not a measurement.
{"formula": "SrAu10In2", "space_group": "Fmmm", "property": "relaxed structure and formation energy", "method": {"name": "r²SCAN", "program": "dft", "known_error": "On alloys and other crystals with few anions or none in our tests, it missed measured formation enthalpies by 0.05 eV per atom and volumes by 1.5% on average. Its competing phases and elements may have used any of our builds. Put on one zero, their energies agreed within 0.13 meV per atom in nine of ten, but about one magnetic run in fifty ended in another state."}, "notes": ["The values with spin–orbit coupling rest on a further run, with no atom moved. All the others leave it out.", "The hull is built from a list of measured and predicted phases of these elements, in the same method. Most of those were relaxed by a learned potential and then loosely by DFT, which in a few left the potential's cell as it was.", "In our tests the cohesive energies of 22 transition metals missed by 0.4 eV per atom on average, and a compound carries its elements' errors in proportion.", "The states at the Fermi level are averaged over about 0.1 eV.", "A label such as Au1 counts that element's sites, in the structure's order.", "The formation energy is relative to fcc Sr (ferromagnetic in r²SCAN, unlike the real metal; the moments lower that metal by about 8 meV per Sr atom), fcc Au and tetragonal In.", "Our list of phases has no other structure of this formula, so none was compared."], "values": {"formation_energy_eV_per_atom": -0.248, "energy_above_hull_meV_per_atom": 62, "cohesive_energy_eV_per_atom": 3.39, "band_gap_eV": 0.0, "states_at_fermi_level_per_eV_per_atom": 0.28, "unenhanced_sommerfeld_coefficient_mJ_per_K2_per_mol_of_atoms": 0.66, "density_g_per_cm3": 14.46, "volume_Å3_per_atom": 20.21, "magnetic_order": "none", "formation_energy_with_spin_orbit_eV_per_atom": -0.241, "band_gap_with_spin_orbit_eV": 0.0, "states_at_fermi_level_with_spin_orbit_per_eV_per_atom": 0.29, "dimensions_of_bonding": 3, "is_polar": false, "nearest_neighbours_Å": {"Au–Au": 2.76, "Au–In": 2.84, "Sr–Au": 3.23}, "neighbours": {"Sr": "16 Au (4 at 3.23, 4 at 3.49 and 8 at 3.59 Å)", "Au1": "10 Au (4 at 2.77, 2 at 2.94 and 4 at 2.96 Å) and 2 Sr at 3.49 Å [icosahedron]", "Au2": "8 Au at 2.76 to 3.26 Å, 2 In at 2.84 Å and 2 Sr at 3.59 Å", "Au3": "9 Au at 2.88 to 3.52 Å, 2 In at 2.88 Å and 1 Sr at 3.23 Å", "In": "8 Au (4 at 2.84 and 4 at 2.88 Å) and 2 In at 2.94 Å"}, "shortest_distances_of_other_pairs_Å": {"Sr–In": 3.82}, "lowest_mixture_of_other_formulas": [{"formula": "SrAu5", "space_group": "P6/mmm", "share_of_atoms": 0.462, "formation_energy_eV_per_atom": -0.482, "structure_is_from": "the Materials Project"}, {"formula": "Au10In3", "space_group": "P6_3/m", "share_of_atoms": 0.429, "formation_energy_eV_per_atom": -0.131, "structure_is_from": "the Materials Project"}, {"formula": "AuIn", "space_group": "Cmcm", "share_of_atoms": 0.11, "formation_energy_eV_per_atom": -0.28, "structure_is_from": "our own calculations"}], "energy_above_that_mixture_meV_per_atom": 62}, "structure": {"cell": {"a": 5.879, "b": 12.657, "c": 14.123}, "sites": [["Sr", "4a", 0, 0, 0], ["Au", "8e", 0.25, 0.25, 0], ["Au", "16m", 0, 0.1092, 0.3918], ["Au", "16m", 0, 0.1732, 0.1681], ["In", "8d", 0.25, 0, 0.25]], "relaxed_in": "r²SCAN", "before_relaxation": {"source": "a guess, made by putting other elements into a known structure and scaling its cell", "space_group": "Fmmm", "cell": {"a": 5.736, "b": 12.823, "c": 14.859}, "sites": [["Sr", "4a", 0, 0, 0], ["Au", "8e", 0.25, 0.25, 0], ["Au", "16m", 0, 0.113, 0.376], ["Au", "16m", 0, 0.1591, 0.1718], ["In", "8d", 0.25, 0, 0.25]]}}, "notes_on_the_results": {"notes": ["DFT reaches this structure both by itself and after a learned potential has taken the relaxation's first steps. No distortion of lower symmetry was looked for, except any that an order of spins or orbitals brings, so the crystal may be unstable against one.", "No lower state came from starting with parallel spins."]}, "run_times": {"relaxation_and_ground_state": ["The learned potential PET-MAD, first guess at the structure, which DFT may not use (13 atoms): 14 s on 4 vCPUs (AMD EPYC).", "r²SCAN single point, 3 runs (13 atoms): from 23 s (32 k-points, spin-polarised) to 34 s (160 k-points, light settings) on 4 vCPUs (Intel Xeon), summing to 82 s.", "r²SCAN single point, 3 runs (13 atoms): from 10 s (160 k-points, spin-polarised, light settings) to 18 s (320 k-points) on 16 vCPUs (Intel Xeon), summing to 44 s.", "r²SCAN relaxation, 4 runs (13 atoms): from 15 s (75 k-points, 5 steps) to 42 s (320 k-points, 6 steps) on 16 vCPUs (Intel Xeon), summing to 1.8 min.", "r²SCAN single point with band energies (13 atoms, 240 k-points, bands at 160 k-points): 43 s on 16 vCPUs (Intel Xeon).", "r²SCAN single point with density of states (13 atoms, 81 k-points, 648-point k-mesh for the density of states): 20 s on 16 vCPUs (Intel Xeon).", "r²SCAN+SOC single point with density of states (13 atoms, 81 k-points, 648-point k-mesh for the density of states): 76 s on 16 vCPUs (Intel Xeon).", "Together these used 84 vCPU-minutes."]}}